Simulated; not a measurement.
{"formula": "CaMg2MoN4", "space_group": "Pmn2_1", "property": "Raman spectrum", "method": {"name": "harmonic modes at Γ, from force constants, Born charges and Raman tensors by perturbation theory in r²SCAN, with Placzek's formula for a powder's areas at 532 nm and 300 K, off resonance", "program": "The DFT code, with our own scripts for the modes, their symmetries and their areas", "known_error": "In our tests on 40 insulators, half of 110 measured Raman lines were met within 1.4%, and nine in ten within 7%; the line of largest area was the one that is measured strongest in 8 of 10 crystals (whose spectra we took from memory), and no efficiency was set against a measured one."}, "notes": ["Strongest means of largest area. Widths aren't calculated, and a narrow line may stand taller.", "Only a few kinds of bond are examined in naming a mode's motion, so it may also stretch others.", "Stability away from Γ wasn't calculated.", "The remaining notes are on the crystal's structure and ground state.", "The gap in r²SCAN is typically 20 to 30% too narrow, by our tests."], "values": {"lines_allowed_by_symmetry": 45, "strongest_line_cm-1": 883, "strongest_line_percent_of_area": 39, "strongest_line_efficiency_1e-9_per_cm_per_sr": 350, "total_efficiency_1e-9_per_cm_per_sr": 890, "lines": [{"frequency_cm-1": 129, "symmetry": "A2", "area_percent_of_strongest": 2, "kinetic_energy_and_motion": "Ca 39%, Mo 35%, N 24%"}, {"frequency_cm-1": 166, "symmetry": "A1", "area_percent_of_strongest": 7, "kinetic_energy_and_motion": "Ca 67%, N 18%"}, {"frequency_cm-1": 169, "symmetry": "B2", "area_percent_of_strongest": 1, "kinetic_energy_and_motion": "Ca 45%, Mo 44%"}, {"frequency_cm-1": 174, "symmetry": "A1", "area_percent_of_strongest": 4, "kinetic_energy_and_motion": "Mo 69%, N 18%; shifts MoN₄ groups"}, {"frequency_cm-1": 180, "symmetry": "A2", "area_percent_of_strongest": 2, "kinetic_energy_and_motion": "Mg 65%, N 34%"}, {"frequency_cm-1": 184, "symmetry": "B2", "area_percent_of_strongest": "<1", "kinetic_energy_and_motion": "Ca 47%, Mo 28%"}, {"frequency_cm-1": 214, "symmetry": "B1", "area_percent_of_strongest": "<1", "kinetic_energy_and_motion": "Mg 36%, Ca 33%, N 26%"}, {"frequency_cm-1": 217, "symmetry": "A1", "area_percent_of_strongest": 5, "kinetic_energy_and_motion": "Ca 77%"}, {"frequency_cm-1": 243, "symmetry": "B2", "area_percent_of_strongest": "<1", "kinetic_energy_and_motion": "Ca 70%, Mo 18%"}, {"frequency_cm-1": 248, "symmetry": "A2", "area_percent_of_strongest": 5, "kinetic_energy_and_motion": "Mg 56%, Mo 22%, N 17%"}, {"frequency_cm-1": 255, "symmetry": "A2", "area_percent_of_strongest": 1, "kinetic_energy_and_motion": "Ca 31%, Mg 29%, Mo 24%"}, {"frequency_cm-1": 266, "symmetry": "B1", "area_percent_of_strongest": "<1", "kinetic_energy_and_motion": "Mg 66%, Ca 15%"}, {"frequency_cm-1": 272, "symmetry": "B2", "area_percent_of_strongest": 1, "kinetic_energy_and_motion": "N 51%, Mg 40%"}, {"frequency_cm-1": 291, "symmetry": "A1", "area_percent_of_strongest": 1, "kinetic_energy_and_motion": "Mg 67%, Mo 18%"}, {"frequency_cm-1": 304, "symmetry": "B1", "area_percent_of_strongest": "<1", "kinetic_energy_and_motion": "Mg 59%, Mo 23%"}, {"frequency_cm-1": 307, "symmetry": "A2", "area_percent_of_strongest": 1, "kinetic_energy_and_motion": "Mg 88%"}, {"frequency_cm-1": 322, "symmetry": "B1", "area_percent_of_strongest": 2, "kinetic_energy_and_motion": "Mg 69%, Ca 18%"}, {"frequency_cm-1": 323, "symmetry": "A1", "area_percent_of_strongest": 4, "kinetic_energy_and_motion": "Mg 41%, N 28%, Ca 23%"}, {"frequency_cm-1": 338, "symmetry": "A1", "area_percent_of_strongest": 5, "kinetic_energy_and_motion": "Mg 81%"}, {"frequency_cm-1": 343, "symmetry": "B2", "area_percent_of_strongest": 5, "kinetic_energy_and_motion": "Mg 70%, N 16%"}, {"frequency_cm-1": 362, "symmetry": "B2", "area_percent_of_strongest": 1, "kinetic_energy_and_motion": "Mg 76%"}, {"frequency_cm-1": 377, "symmetry": "A1", "area_percent_of_strongest": 1, "kinetic_energy_and_motion": "N 61%, Mg 33%"}, {"frequency_cm-1": 379, "symmetry": "B2", "area_percent_of_strongest": "<1", "kinetic_energy_and_motion": "Mg 54%, N 37%; stretches Mg–N"}, {"frequency_cm-1": 398, "symmetry": "A2", "area_percent_of_strongest": 10, "kinetic_energy_and_motion": "N 71%, Ca 24%; turns MoN₄ groups"}, {"frequency_cm-1": 416, "symmetry": "B1", "area_percent_of_strongest": "<1", "kinetic_energy_and_motion": "N 73%, Mg 18%; turns MoN₄ groups"}, {"frequency_cm-1": 435, "symmetry": "A2", "area_percent_of_strongest": "<1", "kinetic_energy_and_motion": "N 67%, Mg 31%; stretches Mg–N"}, {"frequency_cm-1": 444, "symmetry": "A1", "area_percent_of_strongest": 10, "kinetic_energy_and_motion": "N 76%, Mg 20%; bends MoN₄ groups"}, {"frequency_cm-1": 446, "symmetry": "B2", "area_percent_of_strongest": 18, "kinetic_energy_and_motion": "N 86%; bends MoN₄ groups"}, {"frequency_cm-1": 447, "symmetry": "B1", "area_percent_of_strongest": 5, "kinetic_energy_and_motion": "N 98%; turns MoN₄ groups"}, {"frequency_cm-1": 467, "symmetry": "A1", "area_percent_of_strongest": 8, "kinetic_energy_and_motion": "N 86%; bends MoN₄ groups"}, {"frequency_cm-1": 494, "symmetry": "B1", "area_percent_of_strongest": 9, "kinetic_energy_and_motion": "N 80%, Mg 18%; bends MoN₄ groups"}, {"frequency_cm-1": 496, "symmetry": "B2", "area_percent_of_strongest": 7, "kinetic_energy_and_motion": "N 89%; bends MoN₄ groups"}, {"frequency_cm-1": 513, "symmetry": "A2", "area_percent_of_strongest": 3, "kinetic_energy_and_motion": "N 88%; bends MoN₄ groups"}, {"frequency_cm-1": 516, "symmetry": "B2", "area_percent_of_strongest": 1, "kinetic_energy_and_motion": "N 83%; bends MoN₄ groups"}, {"frequency_cm-1": 516, "symmetry": "A1", "area_percent_of_strongest": 3, "kinetic_energy_and_motion": "N 90%; bends MoN₄ groups"}, {"frequency_cm-1": 537, "symmetry": "A2", "area_percent_of_strongest": 7, "kinetic_energy_and_motion": "N 86%; bends MoN₄ groups"}, {"frequency_cm-1": 542, "symmetry": "B1", "area_percent_of_strongest": 5, "kinetic_energy_and_motion": "N 86%; bends MoN₄ groups"}, {"frequency_cm-1": 680, "symmetry": "A1", "area_percent_of_strongest": 1, "kinetic_energy_and_motion": "N 84%, Mo 16%; stretches Mo–N antisymmetrically"}, {"frequency_cm-1": 714, "symmetry": "A1", "area_percent_of_strongest": 10, "kinetic_energy_and_motion": "N 86%; stretches Mo–N antisymmetrically"}, {"frequency_cm-1": 723, "symmetry": "B1", "area_percent_of_strongest": "<1", "kinetic_energy_and_motion": "N 83%, Mo 17%; stretches Mo–N antisymmetrically"}, {"frequency_cm-1": 723, "symmetry": "B2", "area_percent_of_strongest": "<1", "kinetic_energy_and_motion": "N 86%; stretches Mo–N antisymmetrically"}, {"frequency_cm-1": 760, "symmetry": "B2", "area_percent_of_strongest": "<1", "kinetic_energy_and_motion": "N 87%; stretches Mo–N antisymmetrically"}, {"frequency_cm-1": 788, "symmetry": "A2", "area_percent_of_strongest": "<1", "kinetic_energy_and_motion": "N 85%, Mo 15%; stretches Mo–N antisymmetrically"}, {"frequency_cm-1": 883, "symmetry": "A1", "area_percent_of_strongest": 100, "kinetic_energy_and_motion": "N 100%; stretches Mo–N symmetrically"}, {"frequency_cm-1": 891, "symmetry": "B2", "area_percent_of_strongest": 1, "kinetic_energy_and_motion": "N 97%; stretches Mo–N symmetrically"}], "optical_modes_by_where_symmetry_allows_them": {"Raman": "10A2", "Raman and infrared": "13A1 + 9B1 + 13B2"}, "mean_electronic_permittivity": 4.93}, "structure": {"cell": {"a": 7.186, "b": 5.843, "c": 5.317}, "sites": [["Ca", "2a", 0, 0.1676, 0], ["Mg", "4b", 0.2464, 0.3306, 0.4831], ["Mo", "2a", 0, 0.8128, 0.4731], ["N", "2a", 0, 0.1317, 0.5379], ["N", "2a", 0, 0.7837, 0.1267], ["N", "4b", 0.2117, 0.6689, 0.5936]], "relaxed_in": "r²SCAN", "starting_structure": "a calculated one from the Alexandria database"}, "ground_state": {"method": "r²SCAN", "program": "dft", "energy_above_hull_meV_per_atom": 1, "magnetic_order": "none"}, "notes_on_the_results": {"notes": ["In the vibration at 883 cm⁻¹, with the largest move of an atom taken as 0.1 Å, the first-order changes of length include +0.06 to +0.10 Å for Mo–N (1.85 to 1.89 Å long, and changing most at 1.85), −0.05 to −0.04 Å for Mg–N (2.08 to 2.14 Å long, and changing most at 2.09) and −0.04 to −0.01 Å for Ca–N (2.33 to 2.47 Å long, and changing most at 2.33).", "For the three strongest lines, the sites with at least 15% of the kinetic energy are: N3 (61%) and N2 (23%) in the A1 line at 883 cm⁻¹; N2 (63%) and N1 (21%) in the B2 line at 446 cm⁻¹; N2 (60%) and Mg (20%) in the A1 line at 444 cm⁻¹. An element's sites are numbered in the structure's order.", "Polar modes are given at their transverse frequencies, with only the Raman area that is scattered within about 15 cm⁻¹ of those. Their longitudinal and oblique waves scatter at other frequencies, up to 901 cm⁻¹, and are left out of the lines, the total and the shares."]}, "run_times": {"this_property": ["r²SCAN DFPT Γ-point phonons, permittivity and Born charges with their ground state (16 atoms, 48 k-points, further k-points of its own for the field's response): 32 s on 16 vCPUs (Intel Xeon).", "r²SCAN DFPT Raman tensors and χ⁽²⁾ with their ground state (16 atoms, 3×3×3 k-mesh, 48-point k-mesh for the density and further k-points of its own for the field's response): 1.8 min on 16 vCPUs (Intel Xeon).", "Together these used 37 vCPU-minutes."]}}